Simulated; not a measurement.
{"formula": "Mg2Pt5Ga", "space_group": "Pbam", "property": "pair of antisites", "of": {"defect": "Ga and Mg on each other's sites", "charge": 0}, "method": {"name": "r²SCAN supercell, relaxed in a fixed cell", "program": "dft", "known_error": "It wasn't checked against measurement; in our tests larger cells changed it by up to 0.52 eV, and may change it by more where the two atoms aren't neighbours or leave their sites."}, "notes": ["Two nearby atoms of unlike elements, from among Ga, Mg and Pt, were exchanged in a supercell of 64 atoms that repeats every 9.7 Å, and all atoms were relaxed in the fixed cell.", "An element's sites are numbered in the order in which the structure lists them.", "The values leave out spin–orbit coupling."], "structure": {"cell": {"a": 5.5, "b": 10.846, "c": 4.025}, "sites": [["Mg", "4g", 0.1959, 0.1385, 0], ["Pt", "2b", 0, 0, 0.5], ["Pt", "4g", 0.2043, 0.3908, 0], ["Pt", "4h", 0.0482, 0.7427, 0.5], ["Ga", "2d", 0, 0.5, 0.5]], "relaxed_in": "r²SCAN", "starting_structure": "a calculated one from the Alexandria database"}, "values": {"energy_to_exchange_two_nearby_atoms_eV": 0.89}, "ground_state": {"method": "r²SCAN", "program": "dft", "energy_above_hull_meV_per_atom": 0, "magnetic_order": "none"}, "notes_on_the_results": {"notes": ["The cheapest pair is Ga–Mg (3.02 Å), whose exchange takes 0.89 eV.", "The mean distance to the atoms that were nearest to each site goes from 2.64 to 2.67 Å with Mg on Ga's site (8 Pt) and from 2.78 to 2.77 Å with Ga on Mg's site (10 Pt, 1 Mg and 1 Ga, which end at 2.65 to 3.10 Å).", "A learned potential (PET-OMat) gave DFT its first guesses, and found no other low minimum by pushing the atoms around this pair, leaving aside any in which it goes back. Also relaxed: Ga–Pt3 (2.65 Å), 0.11 eV higher; Ga–Pt1 (2.75 Å), 0.42 eV higher; Ga–Pt2 (2.59 Å), 0.57 eV higher. Part of that comparison is only on the relaxation's coarser k-points. Further pairs were relaxed only with that potential, which puts Mg–Pt3 (2.70 Å), Mg–Pt3 (2.74 Å), Mg–Pt1 (2.73 Å) and 3 more higher, though it can misrank them."]}, "run_times": {"this_property": ["The learned potential PET-OMat, relaxations of a supercell with an antisite pair (64 atoms, 10 defect positions): 32 s on 16 vCPUs (AMD EPYC).", "r²SCAN relaxation in a fixed cell, 5 runs (64 atoms, 16 k-points, 4 steps): 24 to 75 s each on 16 vCPUs, summing to 3.6 min.", "r²SCAN single point, 11 runs: from 17 s (16 atoms, 576 k-points) to 8.5 min (64 atoms, 144 k-points) on 16 vCPUs, summing to 23 min.", "r²SCAN single point (16 atoms, 64 k-points): 28 s on 4 vCPUs (Intel Xeon).", "Together these used 7.2 vCPU-hours.", "Its runs, timed or not, include those on the perfect crystal."]}}